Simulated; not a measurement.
{"material": "amorphous Hf₀.₈Si₀.₂O₂ on InGaAs₂", "family": "amorphous insulators on silicon, germanium and other cubic channels", "design": {"channel": "InGaAs2", "host": "Hf", "guest": "Si", "share": 0.2, "nitrogen": 0}, "what": "one periodic stack of amorphous Hf₀.₈Si₀.₂O₂ and InGaAs₂(001), with two interfaces", "formula": "Ga24Hf36In24As40O102Si9", "method": "A stack is periodic, with two abrupt interfaces on InGaAs₂(001), and has no native oxide, interlayer, hydrogen or fixed charge. Both of the channel's faces end in Ga and In. The insulator has just enough extra anions to take the electrons of the faces' cut bonds. The channel is an unstrained, ordered cell of eight atoms, and not a random alloy. The insulator was melted and quenched between the faces by the learned potential PET-MAD, with every mass set to 25 u, under restraints that keep the channel whole, its back bonds free of anions, the anions apart and the film unpolarised. Then r²SCAN relaxed it for up to about eight steps at one k-point, with the channel's inner planes held, and lined up the two sides by the potentials at their atoms. The insulator's edges are medians over 6 cells of the glass alone, which PET-MAD quenched and r²SCAN relaxed. They are from PBE0 with 1/ε∞ of exact exchange, in one snapshot of PET-MAD's zero-point and 300 K vibrations. The channel's edges are HSE06's at r²SCAN's lattice, with the valence edge raised as spin–orbit coupling raises r²SCAN's. The code is our DFT code, but for the channel's lattice and spin–orbit shift and the glass's ε∞, which are VASP's.", "check_against_measurements": {"summary": "This method failed its check, against internal photoemission from one group on 12 channels and photoemission from seven groups on silicon. Between channels, a change in the insulator's conduction edge over the channel's valence edge was 0.68 eV off (root mean square), where 0.5 was allowed and predicting no change gives 0.70. A change of insulator was 0.69 eV off for electrons, against 0.64, and 0.87 for holes, against 0.92. Without silica, both were about twice as far off as predicting no change. Against internal photoemission, the conduction edges of insulators other than silica lay 0.5 eV too low on silicon, on average, and 0.5 eV too high on germanium. Barriers for holes were 0.7 eV too high on average, and Al₂O₃'s and HfO₂'s on silicon 0.9 to 2.3 eV too high. Nine of the alloy channels weren't compared, SiGe among them. The channel's gap, which the barrier for electrons subtracts, is unchecked, as are the density, the permittivity and the bonds.", "properties": {}}, "caveats": ["The potential feels no long-range field, and it sets where the ions near the interface end up, and so the interface's dipole. Melting eight pairs again in r²SCAN moved their mean barriers by up to 0.7 eV, and the standard errors leave that out.", "A stack has a gap if r²SCAN gives it over 0.3 eV at its one k-point. The others are averaged in, and the mean is unsound if they are the majority.", "By our own rule, a cell is partly crystallised if its cations' strongest Bragg peak is over half a perfect crystal's. Glassy ones have 0.15 to 0.4 of it, and some lie between.", "The hybrid's gaps of these glasses can miss those of real films by about 2 eV either way. Silica's is 9.9 eV against a measured 8.9 (Afanas'ev and Stesmans, 2000)."], "against_photoemission": "This very pair wasn't compared. In the check's HfO₂ on InGaAs₂, the insulator's conduction edge over the channel's valence edge is within 0.1 eV of one group's measured value, and the barrier for holes is 0.55 eV above what follows from that group's gap of the insulator. This design may miss by another amount.", "this_stack": {"electron_barrier_ev": 3.425, "hole_barrier_ev": 2.653, "r2scan_gap_at_one_k_point_ev": 1.451}, "mean_of_all_stacks": {"electron_barrier_ev": 3.099, "hole_barrier_ev": 2.979, "percent_with_a_gap": 100.0}, "partly_crystallised": false, "strongest_bragg_peak_of_the_cations": 0.224, "mean_atom_of_the_channel_faces": {"bonds_to_insulator_anions": 2.188, "bonds_to_insulator_cations": 0.125, "bonds_along_the_face": 0.0, "share_with_under_four_bonds": 0.0}, "largest_force_left_ev_angstrom": 0.112, "quench_ps": 13.8, "structure_from_learned_potential": {"lattice_angstrom": [[11.782, 0.0, 0.0], [0.0, 11.782, 0.0], [0.0, 0.0, 31.739]], "sites_fractional": [["Ga", 0.9767, 0.9887, 0.4526], ["In", 0.2332, 0.2349, 0.4737], ["Ga", 0.9998, 0.5192, 0.4604], ["In", 0.262, 0.7466, 0.4705], ["Ga", 0.4641, 0.9805, 0.4713], ["In", 0.7605, 0.2653, 0.4636], ["Ga", 0.5537, 0.5564, 0.4654], ["In", 0.7549, 0.7807, 0.4587], ["As", 0.1025, 0.3612, 0.4213], ["As", 0.3813, 0.1297, 0.4237], ["As", 0.1206, 0.8662, 0.4191], ["As", 0.3965, 0.6314, 0.4201], ["As", 0.6274, 0.3934, 0.4184], ["As", 0.8738, 0.1296, 0.4131], ["As", 0.5975, 0.885, 0.4186], ["As", 0.8803, 0.6363, 0.4163], ["Ga", 0.9981, 0.2475, 0.3698], ["In", 0.2518, 0.0019, 0.3736], ["Ga", 0.0056, 0.7521, 0.3704], ["In", 0.2488, 0.4941, 0.3761], ["Ga", 0.5031, 0.2564, 0.3744], ["In", 0.7417, 0.998, 0.3702], ["Ga", 0.4996, 0.7514, 0.3705], ["In", 0.7549, 0.5044, 0.3688], ["As", 0.1151, 0.125, 0.3248], ["As", 0.385, 0.375, 0.3248], ["As", 0.1151, 0.625, 0.3248], ["As", 0.385, 0.875, 0.3248], ["As", 0.6151, 0.125, 0.3248], ["As", 0.885, 0.375, 0.3248], ["As", 0.6151, 0.625, 0.3248], ["As", 0.885, 0.875, 0.3248], ["Ga", 0.0, 0.0, 0.2784], ["In", 0.25, 0.25, 0.2784], ["Ga", 0.0, 0.5, 0.2784], ["In", 0.25, 0.75, 0.2784], ["Ga", 0.5, 0.0, 0.2784], ["In", 0.75, 0.25, 0.2784], ["Ga", 0.5, 0.5, 0.2784], ["In", 0.75, 0.75, 0.2784], ["As", 0.1151, 0.375, 0.232], ["As", 0.385, 0.125, 0.232], ["As", 0.1151, 0.875, 0.232], ["As", 0.385, 0.625, 0.232], ["As", 0.6151, 0.375, 0.232], ["As", 0.885, 0.125, 0.232], ["As", 0.6151, 0.875, 0.232], ["As", 0.885, 0.625, 0.232], ["Ga", 0.0, 0.25, 0.1856], ["In", 0.25, 0.0, 0.1856], ["Ga", 0.0, 0.75, 0.1856], ["In", 0.25, 0.5, 0.1856], ["Ga", 0.5, 0.25, 0.1856], ["In", 0.75, 0.0, 0.1856], ["Ga", 0.5, 0.75, 0.1856], ["In", 0.75, 0.5, 0.1856], ["As", 0.1151, 0.125, 0.1392], ["As", 0.385, 0.375, 0.1392], ["As", 0.1151, 0.625, 0.1392], ["As", 0.385, 0.875, 0.1392], ["As", 0.6151, 0.125, 0.1392], ["As", 0.885, 0.375, 0.1392], ["As", 0.6151, 0.625, 0.1392], ["As", 0.885, 0.875, 0.1392], ["Ga", 0.0071, 0.9951, 0.0942], ["In", 0.2521, 0.2476, 0.0898], ["Ga", 0.0008, 0.501, 0.0927], ["In", 0.2413, 0.7592, 0.0922], ["Ga", 0.4986, 0.0031, 0.0913], ["In", 0.7374, 0.2616, 0.0948], ["Ga", 0.5005, 0.5042, 0.0941], ["In", 0.7509, 0.7476, 0.0914], ["As", 0.115, 0.3817, 0.0456], ["As", 0.3958, 0.1343, 0.0394], ["As", 0.1051, 0.8742, 0.0431], ["As", 0.3841, 0.6287, 0.0514], ["As", 0.6128, 0.3869, 0.0431], ["As", 0.8847, 0.134, 0.0574], ["As", 0.6094, 0.8696, 0.0454], ["As", 0.8941, 0.6274, 0.042], ["Ga", 0.0035, 0.2386, 0.0082], ["In", 0.272, 0.9788, 0.0038], ["Ga", 0.0221, 0.6977, 0.9826], ["In", 0.2531, 0.5136, 0.002], ["Ga", 0.4686, 0.3108, 0.9935], ["In", 0.7564, 0.0083, 0.0139], ["Ga", 0.4774, 0.7523, 0.0005], ["In", 0.7853, 0.4713, 0.9987], ["O", 0.8446, 0.209, 0.6204], ["Hf", 0.1944, 0.5124, 0.5247], ["Hf", 0.5964, 0.9568, 0.5917], ["O", 0.0321, 0.1925, 0.5846], ["Hf", 0.6016, 0.683, 0.747], ["O", 0.0127, 0.0984, 0.6608], ["O", 0.7533, 0.3171, 0.7603], ["O", 0.4224, 0.9994, 0.587], ["Si", 0.4718, 0.6359, 0.9137], ["O", 0.7565, 0.8229, 0.8646], ["O", 0.3214, 0.7417, 0.802], ["O", 0.5214, 0.6635, 0.5689], ["O", 0.3388, 0.64, 0.9173], ["O", 0.0442, 0.8156, 0.9383], ["Hf", 0.3709, 0.0773, 0.6423], ["O", 0.6594, 0.0379, 0.9585], ["O", 0.9263, 0.9501, 0.888], ["O", 0.9092, 0.0085, 0.5913], ["Hf", 0.0794, 0.1211, 0.7177], ["O", 0.1492, 0.3599, 0.6301], ["O", 0.1371, 0.59, 0.4729], ["O", 0.4606, 0.9513, 0.727], ["Hf", 0.6884, 0.1901, 0.6436], ["O", 0.7, 0.0486, 0.8788], ["O", 0.6967, 0.3493, 0.6665], ["O", 0.8494, 0.0155, 0.8113], ["O", 0.9449, 0.1387, 0.7504], ["O", 0.2038, 0.6148, 0.6374], ["Hf", 0.697, 0.6906, 0.9003], ["O", 0.3693, 0.4337, 0.6891], ["Hf", 0.0544, 0.5024, 0.6483], ["O", 0.3397, 0.9851, 0.8147], ["O", 0.0259, 0.8082, 0.8173], ["O", 0.8838, 0.9811, 0.9664], ["O", 0.291, 0.1881, 0.8439], ["O", 0.6384, 0.1144, 0.8004], ["O", 0.872, 0.637, 0.8798], ["Hf", 0.3053, 0.5883, 0.69], ["Si", 0.6422, 0.6949, 0.5481], ["Hf", 0.2752, 0.966, 0.5547], ["O", 0.3151, 0.3908, 0.4942], ["O", 0.2816, 0.1437, 0.6963], ["Hf", 0.6921, 0.941, 0.8161], ["O", 0.6217, 0.2074, 0.4936], ["Si", 0.1909, 0.23, 0.8109], ["O", 0.2486, 0.1368, 0.5295], ["O", 0.7204, 0.1337, 0.7032], ["Hf", 0.2022, 0.2256, 0.5829], ["O", 0.7489, 0.6197, 0.5638], ["O", 0.9762, 0.6452, 0.6288], ["O", 0.5417, 0.0187, 0.5208], ["O", 0.5521, 0.2572, 0.8618], ["O", 0.3087, 0.9242, 0.6664], ["Hf", 0.2559, 0.3178, 0.6781], ["O", 0.1132, 0.2878, 0.7152], ["Hf", 0.9147, 0.6007, 0.5693], ["Si", 0.9478, 0.1196, 0.617], ["O", 0.4229, 0.1682, 0.7694], ["O", 0.9438, 0.4574, 0.6971], ["O", 0.5276, 0.7339, 0.8812], ["O", 0.4137, 0.6699, 0.6482], ["O", 0.3412, 0.9039, 0.4975], ["O", 0.3511, 0.3921, 0.9762], ["Hf", 0.1622, 0.7078, 0.8134], ["Hf", 0.4349, 0.3899, 0.5363], ["O", 0.2129, 0.9642, 0.9396], ["O", 0.9349, 0.4449, 0.6008], ["Si", 0.5693, 0.1513, 0.5341], ["Hf", 0.9537, 0.1119, 0.8474], ["O", 0.5567, 0.4743, 0.5132], ["O", 0.5343, 0.9644, 0.8383], ["O", 0.5234, 0.8946, 0.6446], ["O", 0.6145, 0.7981, 0.7046], ["Hf", 0.9731, 0.7848, 0.8742], ["O", 0.1741, 0.6609, 0.9765], ["O", 0.3081, 0.6445, 0.5226], ["O", 0.3326, 0.4779, 0.5743], ["O", 0.9392, 0.1704, 0.9092], ["O", 0.8917, 0.3186, 0.9735], ["O", 0.754, 0.5219, 0.9289], ["O", 0.3561, 0.8285, 0.9762], ["O", 0.1183, 0.8948, 0.5584], ["Hf", 0.1081, 0.7537, 0.6008], ["Hf", 0.2336, 0.7752, 0.9303], ["O", 0.2808, 0.7977, 0.5869], ["Si", 0.8907, 0.5305, 0.9131], ["O", 0.9547, 0.7646, 0.561], ["O", 0.5285, 0.1193, 0.6621], ["Hf", 0.4822, 0.1309, 0.8247], ["O", 0.7067, 0.0003, 0.6393], ["O", 0.4467, 0.6574, 0.7284], ["O", 0.5538, 0.2869, 0.9456], ["Si", 0.1944, 0.8685, 0.6883], ["O", 0.9567, 0.4924, 0.5175], ["O", 0.1851, 0.1313, 0.7741], ["O", 0.8699, 0.8929, 0.4851], ["O", 0.7307, 0.4266, 0.8374], ["O", 0.1162, 0.5782, 0.7824], ["Hf", 0.4369, 0.8263, 0.8333], ["O", 0.1594, 0.4969, 0.7031], ["O", 0.8517, 0.2774, 0.5167], ["O", 0.2204, 0.0661, 0.6051], ["O", 0.5443, 0.6662, 0.9564], ["O", 0.707, 0.5584, 0.7338], ["Hf", 0.7814, 0.4244, 0.7107], ["O", 0.1977, 0.3552, 0.7903], ["Hf", 0.2791, 0.0283, 0.8765], ["O", 0.3207, 0.8573, 0.8809], ["O", 0.0295, 0.0434, 0.5022], ["O", 0.4339, 0.0858, 0.8977], ["Hf", 0.9587, 0.9306, 0.5406], ["O", 0.9245, 0.4031, 0.8979], ["Si", 0.8163, 0.3574, 0.8056], ["O", 0.1087, 0.0426, 0.8766], ["O", 0.9243, 0.4254, 0.7873], ["Hf", 0.9612, 0.3341, 0.5541], ["O", 0.6372, 0.6799, 0.495], ["Hf", 0.0754, 0.4304, 0.7558], ["O", 0.1317, 0.7055, 0.8766], ["O", 0.0666, 0.2243, 0.8318], ["Hf", 0.7726, 0.9429, 0.9195], ["O", 0.8403, 0.2322, 0.8248], ["O", 0.5929, 0.7792, 0.7993], ["Hf", 0.3632, 0.6497, 0.5864], ["Hf", 0.3265, 0.0458, 0.7504], ["O", 0.5402, 0.5271, 0.8944], ["O", 0.7134, 0.9604, 0.7517], ["Hf", 0.633, 0.3858, 0.8865], ["O", 0.2599, 0.7589, 0.7094], ["Hf", 0.7806, 0.1304, 0.7635], ["O", 0.1621, 0.9588, 0.7254], ["O", 0.0983, 0.8394, 0.6552], ["O", 0.4633, 0.2306, 0.5492], ["O", 0.0816, 0.1334, 0.9781], ["Hf", 0.5868, 0.1403, 0.9156], ["O", 0.1071, 0.5992, 0.5666], ["O", 0.6641, 0.8289, 0.5594], ["Hf", 0.4365, 0.8064, 0.6868], ["O", 0.1304, 0.3453, 0.5388], ["O", 0.7447, 0.2746, 0.9124], ["O", 0.3329, 0.2434, 0.6256], ["O", 0.7421, 0.7869, 0.9446], ["Si", 0.8783, 0.2882, 0.9227], ["Hf", 0.6243, 0.981, 0.6957], ["O", 0.9669, 0.5727, 0.9511], ["O", 0.6382, 0.1293, 0.5788], ["Hf", 0.0404, 0.0131, 0.9375]]}, "structure_after_r2scan": {"lattice_angstrom": [[11.782, 0.0, 0.0], [0.0, 11.782, 0.0], [0.0, 0.0, 31.739]], "sites_fractional": [["Ga", 0.9728, 0.9933, 0.4522], ["In", 0.2305, 0.2294, 0.4744], ["Ga", 0.0077, 0.5146, 0.4579], ["In", 0.2605, 0.7465, 0.4689], ["Ga", 0.4637, 0.9841, 0.4675], ["In", 0.7374, 0.2689, 0.4707], ["Ga", 0.5489, 0.5676, 0.4646], ["In", 0.759, 0.7814, 0.4558], ["As", 0.1043, 0.3554, 0.42], ["As", 0.3791, 0.1321, 0.4215], ["As", 0.1168, 0.8682, 0.4191], ["As", 0.395, 0.6352, 0.4178], ["As", 0.6171, 0.3917, 0.4192], ["As", 0.8627, 0.136, 0.4166], ["As", 0.5989, 0.8851, 0.4168], ["As", 0.8837, 0.6338, 0.4156], ["Ga", 0.9922, 0.2442, 0.3704], ["In", 0.2505, 0.0006, 0.3734], ["Ga", 0.0054, 0.7524, 0.3701], ["In", 0.2486, 0.493, 0.3766], ["Ga", 0.502, 0.2543, 0.3733], ["In", 0.744, 1.0, 0.3704], ["Ga", 0.5011, 0.7524, 0.3693], ["In", 0.7528, 0.5008, 0.3702], ["As", 0.1151, 0.125, 0.3248], ["As", 0.385, 0.375, 0.3248], ["As", 0.1151, 0.625, 0.3248], ["As", 0.385, 0.875, 0.3248], ["As", 0.6151, 0.125, 0.3248], ["As", 0.885, 0.375, 0.3248], ["As", 0.6151, 0.625, 0.3248], ["As", 0.885, 0.875, 0.3248], ["Ga", 0.0, 0.0, 0.2784], ["In", 0.25, 0.25, 0.2784], ["Ga", 0.0, 0.5, 0.2784], ["In", 0.25, 0.75, 0.2784], ["Ga", 0.5, 0.0, 0.2784], ["In", 0.75, 0.25, 0.2784], ["Ga", 0.5, 0.5, 0.2784], ["In", 0.75, 0.75, 0.2784], ["As", 0.1151, 0.375, 0.232], ["As", 0.385, 0.125, 0.232], ["As", 0.1151, 0.875, 0.232], ["As", 0.385, 0.625, 0.232], ["As", 0.6151, 0.375, 0.232], ["As", 0.885, 0.125, 0.232], ["As", 0.6151, 0.875, 0.232], ["As", 0.885, 0.625, 0.232], ["Ga", 0.0, 0.25, 0.1856], ["In", 0.25, 0.0, 0.1856], ["Ga", 0.0, 0.75, 0.1856], ["In", 0.25, 0.5, 0.1856], ["Ga", 0.5, 0.25, 0.1856], ["In", 0.75, 0.0, 0.1856], ["Ga", 0.5, 0.75, 0.1856], ["In", 0.75, 0.5, 0.1856], ["As", 0.1151, 0.125, 0.1392], ["As", 0.385, 0.375, 0.1392], ["As", 0.1151, 0.625, 0.1392], ["As", 0.385, 0.875, 0.1392], ["As", 0.6151, 0.125, 0.1392], ["As", 0.885, 0.375, 0.1392], ["As", 0.6151, 0.625, 0.1392], ["As", 0.885, 0.875, 0.1392], ["Ga", 0.0093, 0.9921, 0.0943], ["In", 0.2541, 0.2447, 0.0899], ["Ga", 0.0026, 0.4982, 0.0926], ["In", 0.2434, 0.7558, 0.0922], ["Ga", 0.4993, 0.0011, 0.0911], ["In", 0.7395, 0.2591, 0.0947], ["Ga", 0.5029, 0.5009, 0.0937], ["In", 0.7514, 0.7464, 0.0916], ["As", 0.1145, 0.3748, 0.0452], ["As", 0.3952, 0.1293, 0.0385], ["As", 0.1029, 0.867, 0.0431], ["As", 0.3822, 0.6209, 0.0514], ["As", 0.6122, 0.38, 0.0424], ["As", 0.8854, 0.1285, 0.0577], ["As", 0.6064, 0.8636, 0.0455], ["As", 0.8931, 0.6228, 0.0422], ["Ga", 0.0042, 0.229, 0.0082], ["In", 0.2695, 0.9711, 0.0035], ["Ga", 0.0187, 0.6851, 0.9825], ["In", 0.2535, 0.5031, 0.0011], ["Ga", 0.4673, 0.3028, 0.9926], ["In", 0.7564, 0.0011, 0.0151], ["Ga", 0.4759, 0.7424, 0.0005], ["In", 0.7859, 0.4634, 0.9993], ["O", 0.848, 0.1858, 0.6243], ["Hf", 0.2133, 0.504, 0.5209], ["Hf", 0.603, 0.9443, 0.5937], ["O", 0.0388, 0.1873, 0.5835], ["Hf", 0.5973, 0.6612, 0.7476], ["O", 0.029, 0.0841, 0.6581], ["O", 0.7449, 0.2954, 0.761], ["O", 0.431, 0.9845, 0.5854], ["Si", 0.4685, 0.6191, 0.915], ["O", 0.7528, 0.8046, 0.8655], ["O", 0.3145, 0.7234, 0.8025], ["O", 0.5332, 0.6785, 0.5678], ["O", 0.3354, 0.6256, 0.919], ["O", 0.0412, 0.8022, 0.9387], ["Hf", 0.3711, 0.0613, 0.6423], ["O", 0.6562, 0.0237, 0.9597], ["O", 0.9204, 0.935, 0.8893], ["O", 0.9228, 0.9968, 0.5895], ["Hf", 0.0797, 0.1013, 0.7171], ["O", 0.1543, 0.3462, 0.6285], ["O", 0.1458, 0.5832, 0.4703], ["O", 0.4577, 0.9326, 0.725], ["Hf", 0.6914, 0.1743, 0.6458], ["O", 0.6928, 0.0291, 0.8797], ["O", 0.7013, 0.3333, 0.6681], ["O", 0.8458, 0.9965, 0.8123], ["O", 0.9403, 0.1135, 0.7472], ["O", 0.2007, 0.5954, 0.6359], ["Hf", 0.6927, 0.6732, 0.9014], ["O", 0.3692, 0.415, 0.6876], ["Hf", 0.0551, 0.4846, 0.6463], ["O", 0.3349, 0.9654, 0.8145], ["O", 0.0193, 0.7899, 0.8178], ["O", 0.88, 0.9676, 0.9674], ["O", 0.2854, 0.1695, 0.8435], ["O", 0.6369, 0.0937, 0.8014], ["O", 0.8699, 0.621, 0.8801], ["Hf", 0.3045, 0.5692, 0.6876], ["Si", 0.653, 0.7005, 0.5449], ["Hf", 0.2819, 0.953, 0.5523], ["O", 0.3305, 0.3821, 0.4884], ["O", 0.2827, 0.1241, 0.6967], ["Hf", 0.6885, 0.9207, 0.8167], ["O", 0.5952, 0.2579, 0.5121], ["Si", 0.1862, 0.2107, 0.8101], ["O", 0.2484, 0.1179, 0.5263], ["O", 0.7137, 0.1146, 0.7051], ["Hf", 0.215, 0.2131, 0.5809], ["O", 0.7556, 0.6185, 0.5593], ["O", 0.9804, 0.6272, 0.6243], ["O", 0.544, 0.0377, 0.5137], ["O", 0.5516, 0.2389, 0.862], ["O", 0.3122, 0.9043, 0.6629], ["Hf", 0.2534, 0.3006, 0.6786], ["O", 0.1091, 0.2687, 0.7148], ["Hf", 0.9196, 0.5871, 0.5653], ["Si", 0.9583, 0.1085, 0.6158], ["O", 0.4222, 0.1475, 0.7701], ["O", 0.9442, 0.4415, 0.6959], ["O", 0.5231, 0.7161, 0.8817], ["O", 0.4146, 0.6496, 0.6456], ["O", 0.3492, 0.8991, 0.4945], ["O", 0.3564, 0.3897, 0.9731], ["Hf", 0.1555, 0.689, 0.8141], ["Hf", 0.4523, 0.3763, 0.5295], ["O", 0.2104, 0.953, 0.9397], ["O", 0.9431, 0.428, 0.5958], ["Si", 0.5472, 0.1539, 0.541], ["Hf", 0.9491, 0.0929, 0.8484], ["O", 0.5592, 0.4901, 0.5127], ["O", 0.5295, 0.9434, 0.8376], ["O", 0.5324, 0.8695, 0.6436], ["O", 0.6128, 0.7773, 0.7061], ["Hf", 0.9689, 0.77, 0.8749], ["O", 0.1702, 0.6486, 0.9767], ["O", 0.3187, 0.6406, 0.5188], ["O", 0.3505, 0.4698, 0.5678], ["O", 0.9378, 0.1561, 0.91], ["O", 0.8904, 0.3064, 0.9736], ["O", 0.7517, 0.5065, 0.9292], ["O", 0.3544, 0.8185, 0.9761], ["O", 0.1282, 0.8766, 0.5521], ["Hf", 0.1147, 0.735, 0.5971], ["Hf", 0.2316, 0.7622, 0.9312], ["O", 0.2867, 0.7813, 0.5849], ["Si", 0.8883, 0.5151, 0.9133], ["O", 0.9629, 0.7498, 0.557], ["O", 0.5299, 0.0947, 0.6615], ["Hf", 0.4822, 0.1118, 0.8254], ["O", 0.7122, 0.9851, 0.6401], ["O", 0.4441, 0.6373, 0.7267], ["O", 0.5516, 0.2741, 0.9448], ["Si", 0.1969, 0.8506, 0.685], ["O", 0.9558, 0.4794, 0.5127], ["O", 0.1833, 0.1118, 0.7732], ["O", 0.8738, 0.8896, 0.4831], ["O", 0.7273, 0.4073, 0.8378], ["O", 0.1097, 0.5595, 0.7829], ["Hf", 0.4322, 0.8062, 0.8336], ["O", 0.1596, 0.4775, 0.7024], ["O", 0.8489, 0.2611, 0.5182], ["O", 0.2272, 0.0528, 0.6021], ["O", 0.5419, 0.6522, 0.9571], ["O", 0.706, 0.5401, 0.7339], ["Hf", 0.7839, 0.4066, 0.7131], ["O", 0.1925, 0.3362, 0.7894], ["Hf", 0.275, 0.0121, 0.8763], ["O", 0.3166, 0.8407, 0.8811], ["O", 0.0296, 0.0416, 0.502], ["O", 0.432, 0.0679, 0.897], ["Hf", 0.9671, 0.9188, 0.5385], ["O", 0.9223, 0.388, 0.8979], ["Si", 0.8101, 0.3378, 0.8054], ["O", 0.1039, 0.0232, 0.8766], ["O", 0.9149, 0.4056, 0.7836], ["Hf", 0.9727, 0.3232, 0.5483], ["O", 0.6396, 0.6887, 0.4923], ["Hf", 0.0715, 0.4129, 0.7544], ["O", 0.1267, 0.6897, 0.8772], ["O", 0.0613, 0.2032, 0.8302], ["Hf", 0.7676, 0.926, 0.9211], ["O", 0.8386, 0.2138, 0.8246], ["O", 0.587, 0.7571, 0.7998], ["Hf", 0.379, 0.6406, 0.5827], ["Hf", 0.3262, 0.0259, 0.7509], ["O", 0.5374, 0.5109, 0.8956], ["O", 0.7104, 0.9397, 0.7528], ["Hf", 0.6286, 0.3682, 0.8878], ["O", 0.2607, 0.7402, 0.7061], ["Hf", 0.7784, 0.1105, 0.7642], ["O", 0.1645, 0.9391, 0.7227], ["O", 0.1024, 0.8229, 0.651], ["O", 0.4311, 0.2191, 0.5561], ["O", 0.0807, 0.1215, 0.9784], ["Hf", 0.5833, 0.1235, 0.9166], ["O", 0.1145, 0.5826, 0.5614], ["O", 0.6808, 0.8341, 0.5554], ["Hf", 0.4381, 0.7853, 0.6852], ["O", 0.1456, 0.3315, 0.5334], ["O", 0.7432, 0.2579, 0.9127], ["O", 0.3325, 0.2263, 0.6284], ["O", 0.739, 0.7697, 0.9456], ["Si", 0.8761, 0.2738, 0.9233], ["Hf", 0.625, 0.9601, 0.6961], ["O", 0.9627, 0.5579, 0.9519], ["O", 0.6262, 0.1229, 0.5821], ["Hf", 0.0363, 0.0006, 0.9385]]}, "definitions": "The barrier for holes is the channel's valence edge less the insulator's, and that for electrons is the insulator's conduction edge less the channel's. By our own rule, the glass's valence edge passes over one filled level for every 20 anions, which in oxides usually puts it 0.2 to 0.7 eV under the highest, and with nitrogen can put it further. Its conduction edge passes over up to as many empty levels that are spread over fewer than ten atoms.", "run_times": ["r²SCAN and HSE06 on the channel's crystal in our DFT code (8 atoms): 279 s on 16 vCPUs (AMD EPYC).", "melt, quench and vibrations of the glass with PET-MAD, 6 runs (105 atoms): 2,193 to 2,435 s each on 4 vCPUs (AMD EPYC).", "r²SCAN relaxation of the glass in our DFT code, 6 runs (105 atoms): 224 to 977 s each on 16 vCPUs (AMD EPYC, Intel Xeon).", "levels of the glass in our DFT code, once with HSE06 and twice with dielectric-dependent PBE0, 6 runs (105 atoms): 405 to 776 s each on 16 vCPUs (AMD EPYC, Intel Xeon).", "melt and quench of the insulator on the channel with PET-MAD, 10 runs (235 atoms): 498 to 1,116 s each on 16 vCPUs (AMD EPYC, Intel Xeon).", "r²SCAN relaxation of the stack in our DFT code, 10 runs (235 atoms): 388 to 716 s each on 16 vCPUs (Intel Xeon)."]}